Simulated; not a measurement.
{"formula": "Tl3LaSb2Se6", "space_group": "C2/m", "property": "Mössbauer parameters", "of": {"nucleus": "121Sb"}, "method": {"name": "r²SCAN+rVV10", "program": "dft", "known_error": "In our tests its isomer shifts missed 16 measured ones by 0.5 mm/s on average, and its quadrupole couplings missed 83 measured ones of various elements, three of them Sb's, by 10% in the median."}, "notes": ["The parameters are for atoms at rest. Velocities are for the γ ray of 37.13 keV. The coupling is eQVzz, for the ground level's tabulated quadrupole moment Q of −543 mb (Stone, IAEA, INDC(NDS)-0833, 2021).", "The isomer shift is against InSb, from the density at the nucleus by a straight line that is fitted to the measured shifts of 16 sites. In our tests that line put InSb itself at +0.47 mm/s, and not at zero. How well it ranks similar crystals hasn't been tested.", "Spin–orbit coupling is left out, which can move the gradients at and beside Tl and Sb. In our tests it moved some heavy elements' by next to nothing, and Bi's in Bi₂Se₃ by over half.", "The remaining notes are on the crystal's structure and ground state.", "Without spin–orbit coupling, a narrow gap in r²SCAN+rVV10 of a compound of Sb, Te, Hg or Tl can be too wide as well as too narrow.", "With spin–orbit coupling a gap in r²SCAN+rVV10 is usually too narrow, so it needn't be nearer the real one than the gap without."], "values": {"sites": {"Sb": {"isomer_shift_mm_per_s": -7.85, "quadrupole_coupling_mm_per_s": 0.91, "Vzz_1e21_V_per_m2": -2.07, "asymmetry": 0.34, "Vzz_axis": "at 54° to its shortest bond (to Se)"}}}, "structure": {"cell": {"a": 7.359, "b": 12.699, "c": 7.932, "beta": 107.9}, "sites": [["Tl", "2a", 0, 0, 0], ["Tl", "4g", 0, 0.3372, 0], ["La", "2d", 0, 0.5, 0.5], ["Sb", "4h", 0, 0.1662, 0.5], ["Se", "4i", 0.2237, 0, 0.7088], ["Se", "8j", 0.2448, 0.3279, 0.7152]], "relaxed_in": "r²SCAN+rVV10", "starting_structure": "a calculated one from the Alexandria database"}, "ground_state": {"method": "r²SCAN+rVV10", "program": "dft", "energy_above_hull_meV_per_atom": 12, "magnetic_order": "none"}, "notes_on_the_results": {"notes": ["By Löwdin's projections, Sb's valence shell holds 1.94 s and 2.38 p electrons, of which the p orbital along the axis of Vzz holds 0.80 electrons, and the two across it 0.79 each on average. These counts move charge from anions to cations, so they compare only between sites with like neighbours, and to about 0.03 electron. In our tests an imbalance of under 0.2 electron followed the gradient poorly. In a few test crystals an s electron was worth about −19 mm/s of shift, and a p electron +1."]}, "run_times": {"this_property": ["r²SCAN+rVV10 single point with electric field gradients (12 atoms, 5×5×5 k-mesh): 12 s on 16 vCPUs (Intel Xeon).", "r²SCAN+rVV10 single point (12 atoms, 5×5×5 k-mesh): 31 s on 16 vCPUs (Intel Xeon).", "Together these used 11 vCPU-minutes."]}}